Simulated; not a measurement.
{"formula": "Ag2VI3O11", "space_group": "Pbca", "property": "relaxed structure and ground state", "method": {"name": "r²SCAN+D3", "program": "dft", "in_general": "The crystal is relaxed with density functional theory in a plane-wave PAW code, using r²SCAN+D3, with spin. That is r²SCAN, a meta-GGA functional, with the D3(BJ) correction for dispersion forces. DFT starts from a learned potential's guess (PET-MAD or PET-OMat) where that lies near the starting structure, and from the starting structure too where the guess goes far. A few collinear magnetic orders are tried wherever a moment survives, and the relaxation keeps the starting symmetry unless such an order lowers it. All this is at 0 K, for perfectly ordered crystals, without zero-point energy, spin–orbit coupling or a Hubbard U. D3 adds an attraction between pairs of atoms, whose strength goes by their elements and their numbers of neighbours. It is used with Becke–Johnson damping and without its three-body term. D4 has one, but its pair terms differ too, since they depend on charges and have other fitted numbers. In the binding between layers, chains or molecules, that difference outweighed the triples in about half of 38 crystals that we compared. For some elements the pairs' strength can change abruptly with the number of neighbours, which put steps of up to 75 meV per atom in the energies of their measured crystals as we scaled the cells. Such steps turned up with Cr, Mn, Fe, Co, Ni, Ge, Mo, Tc, Ru, Pd, In, Sn, W, Re, Tl and Pb, though seldom with some of them."}, "structure": {"cell": {"a": 7.067, "b": 34.758, "c": 7.753}, "sites": [["Ag", "8c", 0.0483, 0.0821, 0.2345], ["Ag", "8c", 0.0473, 0.2387, 0.7821], ["V", "8c", 0.0417, 0.5817, 0.7819], ["I", "8c", 0.1876, 0.6834, 0.0532], ["I", "8c", 0.1978, 0.649, 0.5352], ["I", "8c", 0.2478, 0.0067, 0.0181], ["O", "8c", 0.017, 0.1206, 0.8748], ["O", "8c", 0.0496, 0.6882, 0.4672], ["O", "8c", 0.0536, 0.53, 0.8989], ["O", "8c", 0.0544, 0.0378, 0.9511], ["O", "8c", 0.0717, 0.1866, 0.4131], ["O", "8c", 0.0809, 0.6065, 0.9539], ["O", "8c", 0.1833, 0.6902, 0.82], ["O", "8c", 0.2003, 0.6213, 0.3351], ["O", "8c", 0.2167, 0.5314, 0.2241], ["O", "8c", 0.2271, 0.7332, 0.1085], ["O", "8c", 0.2337, 0.0747, 0.6939]], "relaxed_in": "r²SCAN+D3", "starting_structure": "a measured one from the Crystallography Open Database", "before_relaxation": {"space_group": "Pbca", "cell": {"a": 7.172, "b": 35.245, "c": 7.776}, "sites": [["Ag", "8c", 0.0529, 0.0834, 0.2249], ["Ag", "8c", 0.0536, 0.2385, 0.7829], ["V", "8c", 0.0485, 0.5805, 0.7778], ["I", "8c", 0.1777, 0.6847, 0.0531], ["I", "8c", 0.1871, 0.6484, 0.5332], ["I", "8c", 0.2482, 0.0076, 0.0165], ["O", "8c", 0.0179, 0.1196, 0.8801], ["O", "8c", 0.0458, 0.6867, 0.4612], ["O", "8c", 0.0545, 0.5301, 0.9022], ["O", "8c", 0.0561, 0.0369, 0.9447], ["O", "8c", 0.0747, 0.1869, 0.4173], ["O", "8c", 0.0835, 0.6055, 0.947], ["O", "8c", 0.1813, 0.6896, 0.8229], ["O", "8c", 0.202, 0.6213, 0.3351], ["O", "8c", 0.2211, 0.5312, 0.2225], ["O", "8c", 0.2207, 0.7336, 0.1053], ["O", "8c", 0.2348, 0.0738, 0.6925]]}}, "values": {"volume_Å3_per_atom": 14.0, "density_g_per_cm3": 5.74, "formation_energy_eV_per_atom": -0.76, "band_gap_eV": 1.0, "least_direct_gap_eV": 1.02, "magnetic_order": "none"}, "measured": ["The calculation began from the structure of COD 7024504 (Sun et al., Dalton transactions (Cambridge, England : 2003), 2010, doi:10.1039/b917907k)."], "notes_on_the_results": {"notes": ["Relaxed Ag₂VI₃O₁₁: space group Pbca, 136 atoms in the primitive cell, 14.00 Å³ per atom, 5.74 g/cm³", "Neighbours: Ag1 has 6 O at 2.29 to 2.72 Å [1 more O at 3.10 Å]. Ag2 has 7 O at 2.30 to 3.00 Å [1 more O at 3.27 Å]. V has 6 O (5 at 1.61 to 2.01 and 1 at 2.46 Å) [VO₆ octahedron, uneven bonds, angles 74 to 104°]. I1 and I3 have 3 O at 1.81 to 1.87 Å [IO₃ trigonal pyramid]. I2 has 4 O (3 at 1.80 to 1.94 and 1 at 2.29 Å). O1 and O3 have 1 V at 1.87 to 2.01 Å and 1 I at 1.87 to 1.94 Å (V–O–I 115 to 130°). O2 has 1 I at 1.80 Å and 1 Ag at 2.71 Å (I–O–Ag 115°). O4 has 1 I at 1.82 Å, 1 V at 2.46 Å and 1 Ag at 2.68 Å. O5 has 2 I at 1.85 and 2.29 Å (128° apart) and 1 Ag at 2.79 Å. O6 has 1 V at 1.61 Å and 1 Ag at 2.72 Å (V–O–Ag 121°). O7, O8 and O9 have 1 I at 1.82 to 1.83 Å and 2 Ag at 2.29 to 2.59 Å. O10 has 1 I at 1.81 Å and 3 Ag (1 at 2.30, 1 at 2.33 and 1 at 3.00 Å). O11 has 2 V at 1.75 and 1.97 Å (148° apart). The shortest Ag–Ag distance is 3.54 Å, V–V 3.57 Å and Ag–V 3.80 Å.", "The strongest bonds, judged by their lengths, form layers, and the shortest contact between those is I–O at 2.59 Å.", "DFT ends in this structure both from the starting structure and from a learned potential's guess.", "Formation energy: −0.760 eV per atom, from fcc Ag (space group Fm-3m), bcc V (space group Im-3m), solid I₂ (space group Cmce) and O₂ molecules.", "Magnetism: no moments. No lower state came from starting with parallel or opposed spins.", "Band gap (r²SCAN+D3): 1.00 eV, indirect, from Γ to a point near k = (0.25, 0, 0). At their nearest, the two edges' k-points lie 0.22 Å⁻¹ apart. The least direct gap is 1.02 eV, at a point near k = (0.13, 0, 0). Here k is in the reciprocal axes of the conventional cell."]}, "run_times": {"this_calculation": ["The learned potential PET-OMat, first guess at the structure, which DFT may not use (136 atoms): 37 s on 4 vCPUs (AMD EPYC).", "r²SCAN+D3 single point, 4 runs (136 atoms): from 42 s (9 k-points, light settings) to 4.5 min (12 k-points, spin-polarised) on 16 vCPUs (Intel Xeon), summing to 10 min.", "r²SCAN+D3 relaxation, 4 runs (136 atoms): from 2.7 min (9 k-points, 9 steps) to 7.5 min (18 k-points, 14 steps) on 16 vCPUs (Intel Xeon), summing to 19 min.", "r²SCAN+D3 single point with band energies, 2 runs (136 atoms, 12 k-points): 2.5 min (bands at 31 k-points) and 3.1 min (bands at 17 k-points) on 16 vCPUs.", "s-dftd3, D3 dispersion energies at several volumes (136 atoms): 1 s on 4 vCPUs (Intel Xeon).", "Together these used 9.5 vCPU-hours."]}}